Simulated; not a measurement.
{"formula": "RbPaF6", "space_group": "Cmme", "property": "electronic permittivity and Born charges", "method": {"name": "HSE06 perturbation theory, with the ions held, on the structure from r²SCAN+rVV10", "program": "dft", "known_error": "In our tests of HSE06 on 19 crystals without moments, the electronic permittivity was typically 2% from the measured one, and at worst 35% too low, but no tested crystal had Pa or a heavier actinide."}, "notes": ["The indices and the reflectance, at normal incidence, hold well below the gap and above the vibrations, and the polarisability is by Clausius and Mossotti's relation. A single permittivity is a mean over directions, and the single index and the reflectance follow from the mean electronic permittivity. The principal indices are listed lowest first, and the birefringence is their spread.", "Tensors have x along a and y in the plane of a and b, and a Born tensor is that of the atom at its site's listed position, with a row for each direction of the field. An element's sites are numbered in the structure's order.", "The values leave out spin–orbit coupling.", "The remaining notes are on the crystal's structure and ground state.", "Few compounds of Pa have been made, so a missing competing phase is likelier than usual.", "Where empty 5f levels set the gap, that in r²SCAN+rVV10 can be far narrower than a hybrid functional's, and we haven't tested it against measurement.", "With spin–orbit coupling a gap in r²SCAN+rVV10 is usually too narrow, so it needn't be nearer the real one than the gap without."], "caution": "Some of these results are doubtful; see the notes after them.", "structure": {"cell": {"a": 7.912, "b": 10.804, "c": 6.902}, "sites": [["Rb", "4g", 0, 0.25, 0.4826], ["Pa", "4e", 0.25, 0.25, 0], ["F", "8m", 0, 0.1406, 0.0379], ["F", "16o", 0.2239, 0.1341, 0.7552]], "relaxed_in": "r²SCAN+rVV10", "starting_structure": "a calculated one from the Materials Project"}, "values": {"electronic_permittivity": 2.09, "refractive_index": 1.44, "principal_refractive_indices": [1.374, 1.466, 1.492], "birefringence": 0.118, "reflectance_below_the_gap": 0.033, "electronic_polarisability_Å3_per_formula_unit": 9.37, "electronic_permittivity_tensor": [[2.23, 0, 0], [0, 1.89, 0], [0, 0, 2.15]], "born_charges_e": [{"site": "Rb", "mean": 1.23, "tensor": [[1.27, 0, 0], [0, 0.88, 0], [0, 0, 1.53]]}, {"site": "Pa", "mean": 5.31, "tensor": [[6.27, 0, -0.12], [0, 4.26, 0], [0.07, 0, 5.39]]}, {"site": "F1", "mean": -1.22, "tensor": [[-2.35, 0, 0], [0, -0.77, 0.06], [0, 0.05, -0.52]]}, {"site": "F2", "mean": -1.03, "tensor": [[-0.71, -0.07, -0.12], [-0.06, -0.9, -0.51], [-0.11, -0.48, -1.47]]}]}, "ground_state": {"method": "r²SCAN+rVV10", "program": "dft", "energy_above_hull_meV_per_atom": 123, "magnetic_order": "none"}, "notes_on_the_results": {"notes": ["Light that passes straight through the layers has indices of 1.466 and 1.492, which differ by 0.027.", "The structure's stability wasn't tested in HSE06. In r²SCAN+rVV10 a vibration at Γ is imaginary, at 82i cm⁻¹.", "The remaining notes are on the crystal's structure and ground state.", "The crystal lies 123 meV per atom above another structure of this formula, one from our own calculations in space group Cmme too but with its atoms arranged differently."]}, "run_times": {"this_property": ["HSE06 single point (16 atoms, 16 k-points): 37 s on 16 vCPUs (Intel Xeon).", "HSE06 DFPT permittivity and Born charges with their ground state (16 atoms, 16 k-points): 3.6 min on 16 vCPUs (AMD EPYC).", "Together these used 68 vCPU-minutes."]}}